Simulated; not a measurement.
{"formula": "Ni2PdPt", "space_group": "Cmmm", "property": "magnetocrystalline anisotropy and orbital moments", "method": {"name": "r²SCAN with spin–orbit coupling, in the projected form, by second variation, summed by tetrahedra, without the spins' canting", "program": "dft", "known_error": "On 20 ferromagnetic metals in our tests, given their measured structures and orders, it had the measured easy direction for 16 and the anisotropy constant within a factor of two for 10, but another order can reverse its sign. r²SCAN has no unique form for spins that can tilt. On 60 random magnets with small cells, in the DFT code but with smearing, older PAW data and coarser k-meshes, the spin–orbit part in its multicollinear form, which we trust less, differed from the projected form's by a median of 21%, and had the other sign for 6."}, "notes": ["The anisotropy is for 0 K, and includes the dipolar energy. We haven't tested the orbital moments against measurements.", "The remaining notes are on the crystal's structure and ground state.", "r²SCAN can give a metal moments that are too large, or that the real one lacks, and can choose the wrong order."], "caution": "Some of these results are doubtful; see the notes after them.", "structure": {"cell": {"a": 5.409, "b": 7.162, "c": 2.696}, "sites": [["Ni", "4e", 0.25, 0.25, 0], ["Pd", "2c", 0.5, 0, 0.5], ["Pt", "2d", 0, 0, 0.5]], "relaxed_in": "r²SCAN", "starting_structure": "a calculated one from the Alexandria database"}, "values": {"anisotropy_constant_MJ_per_m3": 0.26, "anisotropy_energy_meV_per_magnetic_atom": 0.043, "easy_axis": "b", "hard_axis": "c", "direction_is_clear_of_the_k_point_error": false, "spin_magnetisation_T": 0.56, "orbital_moments_μB": {"spins along b": {"Ni": 0.067, "Pd": 0.022, "Pt": 0.083}, "spins along a": {"Ni": 0.047, "Pd": 0.037, "Pt": 0.086}}}, "ground_state": {"method": "r²SCAN", "program": "dft", "energy_above_hull_meV_per_atom": 18, "magnetic_order": "ferromagnetic"}, "notes_on_the_results": {"notes": ["Spin–orbit coupling is added to the collinear state by second variation. In r²SCAN the spin moments within atomic spheres are Ni 0.99, Pd 0.33, Pt 0.35 μB. The magnetic atoms are taken to be those of Ni.", "The easiest direction comes out as b. Spins along a cost 0.043 meV per magnetic atom more, and along c, the hardest, 1.216. The barrier between the first two is K = 0.26 MJ/m³, to within about 0.28 from the k-points and how they are summed. K is too near its error, so which direction is easier isn't settled.", "In meV per magnetic atom, the energy along a less that along b is made of +0.055 from spin–orbit coupling in second variation with smearing, −0.010 from removing the smearing and −0.002 from the dipolar fields between the atoms (without a sample's shape). Half the change in each element's spin–orbit energy is Ni +0.345, Pd −0.053, Pt −0.244. That splits what two elements cause together equally between them, and would add up to the first part if second order were exact.", "Orbital moments are means over a site's atoms, projected on orthogonalised (Löwdin) atomic orbitals, in second variation, and positive where parallel to the atom's spin.", "The anisotropy field 2|K|/M would be 1.19 T and the hardness 1.04, but no field, magnetic hardness or energy product is given as a value, since K's sign isn't settled.", "The elements' parts nearly cancel, so second variation may be far off a self-consistent result.", "The dipolar part is summed over the spin density of the run without spin–orbit coupling. It leaves out each atom's field on itself, taking an atom to be all the points that lie nearest to it.", "In its projected form, r²SCAN sees the spin density only along the direction that is being tested, so a tilt of the spins away from that direction has no exchange field. Symmetry lets the spins cant when they lie along some of these directions. The projected form leaves out the energy of that canting, which can exceed the whole anisotropy, and reverse its sign.", "The finest k-mesh has 18,522 points. The directions' energies are summed on it by tetrahedra, which have no smearing but converge more slowly with the k-mesh. The density, the spin and orbital moments and the elements' shares have a Gaussian smearing of 0.1 eV. The PAW data and the cutoff, of 627 eV, are the defaults of the DFT code."]}, "run_times": {"this_property": ["r²SCAN single point (4 atoms, 686 k-points, spin-polarised): 19 s on 4 vCPUs (Intel Xeon).", "NumPy and SciPy, dipolar sum over the spin density: 1 s on 4 vCPUs (Intel Xeon).", "r²SCAN single point with force-theorem magnetic anisotropy, continued from the converged state, 2 runs (4 atoms, 686 k-points, spin-polarised): 2.0 min (5,488-point k-mesh for the non-self-consistent bands) and 4.3 min (18,522-point k-mesh for the non-self-consistent bands) on 4 vCPUs (Intel Xeon).", "Together these used 26 vCPU-minutes."]}}